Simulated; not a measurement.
{"series": "K on Si's site in different crystals, at a charge of +1, as a scatterer of heat", "what_changes": "the host, in order of its own conductivity", "about": "These values are gathered from the members' own records, and the series may have further members that aren't given here. A pair of members is compared in the methods that have both. The methods disagree on it if two put it in opposite orders, each by more than any stated margin, and it's otherwise too close to tell if one is within that margin. Signs are counted likewise. A percentage is null where the mean size is within the margin. Agreement between methods doesn't show that they're right.", "quantities": [{"quantity": "the thermal resistivity that 1e20 defects per cm³ add at 300 K, in m K/kW", "methods_and_checks": ["Each value is from VASP's force constants in that method, our T-matrix for one defect, and phono3py's Boltzmann equation, with our own sum over the three lowest branches. HSE06 and PBEsol take part of their force constants from r²SCAN, so the three aren't independent. Scattering by free carriers is left out, and for dopants that give them the measured added resistivity is typically four times r²SCAN's. For other impurities r²SCAN's is typically off by a factor of 1.6, either way. Both missed our pass mark of 1.5. Defects nearly always lower the conductivity, so the tally of signs says little here."], "members": [{"member": "4H-SiC", "note": "It's at 2a (0, 0, 0).", "r²SCAN": 4.21, "HSE06": 4.16, "PBEsol": 6.38}, {"member": "3C-SiC", "r²SCAN": 3.38, "HSE06": 3.37}], "agreement": {"all methods": {"on_each_member's_sign": {"agree": 2, "disagree": 0}, "on_each_pair's_order": {"agree": 1, "disagree": 0}}, "HSE06 against r²SCAN": {"on_each_member's_sign": {"agree": 2, "disagree": 0}, "on_each_pair's_order": {"agree": 1, "disagree": 0}, "mean_difference": -0.03, "mean_absolute_difference_as_percent_of_the_mean_size": 0.8, "mean_absolute_difference_in_changes_between_members_as_percent_of_their_mean_size": 4.8}}}, {"quantity": "the fall in the conductivity, as a mean over directions, at 300 K with 1e20 defects per cm³, in per cent", "methods_and_checks": ["Each value is from VASP's force constants in that method, our T-matrix for one defect, and phono3py's Boltzmann equation, with our own sum over the three lowest branches. HSE06 and PBEsol take part of their force constants from r²SCAN, so the three aren't independent. Scattering by free carriers is left out, and for dopants that give them the measured added resistivity is typically four times r²SCAN's. For other impurities r²SCAN's is typically off by a factor of 1.6, either way. Both missed our pass mark of 1.5. Defects nearly always lower the conductivity, so the tally of signs says little here."], "members": [{"member": "4H-SiC", "note": "It's at 2a (0, 0, 0).", "r²SCAN": 63.5, "HSE06": 65.3, "PBEsol": 72.6}, {"member": "3C-SiC", "r²SCAN": 61.7, "HSE06": 63.6}], "agreement": {"margin": 1.0, "all methods": {"on_each_member's_sign": {"agree": 2, "disagree": 0}, "on_each_pair's_order": {"agree": 1, "disagree": 0}}, "HSE06 against r²SCAN": {"on_each_member's_sign": {"agree": 2, "disagree": 0}, "on_each_pair's_order": {"agree": 1, "disagree": 0}, "mean_difference": 1.85, "mean_absolute_difference_as_percent_of_the_mean_size": 3.0, "mean_absolute_difference_in_changes_between_members_as_percent_of_their_mean_size": 5.6}}}, {"quantity": "the guest's mean stiffness against being moved alone, as a change in per cent from that of the atom that it replaces", "methods_and_checks": ["Each value is from VASP's force constants in that method, our T-matrix for one defect, and phono3py's Boltzmann equation, with our own sum over the three lowest branches. HSE06 and PBEsol take part of their force constants from r²SCAN, so the three aren't independent. Scattering by free carriers is left out, and for dopants that give them the measured added resistivity is typically four times r²SCAN's. For other impurities r²SCAN's is typically off by a factor of 1.6, either way. Both missed our pass mark of 1.5."], "members": [{"member": "4H-SiC", "note": "It's at 2a (0, 0, 0).", "r²SCAN": -63.0, "HSE06": -64.0, "PBEsol": -65.0}, {"member": "3C-SiC", "r²SCAN": -63.0, "HSE06": -65.0}], "agreement": {"margin": 2.0, "all methods": {"on_each_member's_sign": {"agree": 2, "disagree": 0}, "on_each_pair's_order": {"agree": 0, "disagree": 0, "too_close_to_tell": 1}}, "HSE06 against r²SCAN": {"on_each_member's_sign": {"agree": 2, "disagree": 0}, "on_each_pair's_order": {"agree": 0, "disagree": 0, "too_close_to_tell": 1}, "mean_difference": -1.5, "mean_absolute_difference_as_percent_of_the_mean_size": 2.4, "mean_absolute_difference_in_changes_between_members_as_percent_of_their_mean_size": null}}}]}